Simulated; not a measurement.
{"formula": "YNi6Pt6", "space_group": "Immm", "property": "orbital make-up of the electronic states", "method": {"name": "r²SCAN, with Löwdin's projections of the states", "program": "our DFT code", "known_error": "In our tests on 61 crystals, our DFT code and VASP agreed within 0.05 eV on a centre and 1 point on a share nine times in ten, but another choice of orbitals often changes a share by 10 to 60% of itself, and typically moves a centre by 0.1 eV, or by 0.3 for an early metal's d and 0.7 for a metal's p."}, "notes": ["Our DFT code projects the states on free atoms' orbitals, made orthogonal by Löwdin's method, and our own script averages over energy, so counts and shares are approximate.", "A shell's centre is the mean energy of the middle 80% of its filled states, over all its element's atoms, and its marks are the means around their 10% and 90% points. Its count includes its share of the bonds, so a formally empty shell has one too.", "Energies are from the Fermi level, and states are counted down to −12 eV, or −17 for Y 4d. A shell may have gaps between its marks, so its centre is a mean and needn't be a level. Weight in a distant band can pull a mark far out, and the centre too.", "Densities of states are of both spins, and are converged to about 5%, except beside narrow peaks and in dips. Those at the Fermi level are averaged over about 0.1 eV, so beside a steep edge they take in its tail.", "The rest of the states lies in shells that aren't named, such as most elements' outer s, or in no orbital, as between the atoms. Most metals' empty p shells aren't projected on, so their neighbours' counts and shares take in part of that weight.", "The d shell of Y is wide enough to take in part of the neighbours' states, so its weight in the filled states and at the Fermi level can be too high.", "These states are calculated without spin–orbit coupling, which would split Pt 5d.", "The remaining notes are on the crystal's structure and ground state.", "r²SCAN can give a metal moments that are too large, or that the real one lacks, and can choose the wrong order."], "structure": {"cell": {"a": 4.922, "b": 8.551, "c": 8.722}, "sites": [["Y", "2a", 0, 0, 0], ["Ni", "4j", 0.5, 0, 0.2365], ["Ni", "8k", 0.25, 0.25, 0.25], ["Pt", "4g", 0, 0.3424, 0], ["Pt", "4h", 0, 0.3029, 0.5], ["Pt", "4i", 0, 0, 0.3425]], "relaxed_in": "r²SCAN", "starting_structure": "a calculated one from the Alexandria database"}, "values": {"filled_shells": {"Y 4d": {"electrons_per_atom": 2.1, "centre_eV": -3.37, "lower_mark_eV": -6.0, "upper_mark_eV": -0.9}, "Ni 3d": {"electrons_per_atom": 8.7, "centre_eV": -2.34, "lower_mark_eV": -4.5, "upper_mark_eV": -0.7}, "Pt 5d": {"electrons_per_atom": 9.1, "centre_eV": -3.41, "lower_mark_eV": -5.6, "upper_mark_eV": -1.0}}, "states_at_the_fermi_level_per_eV_per_atom": 0.75, "mean_states_per_eV_per_atom_in_ranges_from_the_fermi_level": {"−1.5 to 0 eV": 1.45, "−0.3 to 0 eV": 0.79, "0 to 0.3 eV": 0.87, "0 to 1.5 eV": 0.58}, "shares_at_the_fermi_level_percent": {"Ni 3d": 59, "Pt 5d": 27, "Y 4d": 2, "the rest": 12}, "states_at_the_fermi_level_per_eV_per_atom_of_its_element": {"Y 4d": 0.24, "Ni 3d": 0.95, "Pt 5d": 0.43}}, "ground_state": {"method": "r²SCAN", "program": "our DFT code", "energy_above_hull_meV_per_atom": 46, "magnetic_order": "ferromagnetic"}, "notes_on_the_results": {"notes": ["Within 1.5 eV of the Fermi level the density of states, per eV and atom and averaged over about 0.1 eV, is highest (2.14) at −1.20 eV. Within 1.5 eV of the Fermi level it is lowest (0.31) at +1.40 eV."]}, "run_times": {"this_property": ["Our DFT code, r²SCAN single point with density of states (13 atoms, 8×8×8 k-mesh, 15×15×15 k-mesh for the density of states, spin-polarised): 8.0 min on 32 vCPUs (Intel Xeon)."]}}